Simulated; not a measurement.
{"formula": "Cu3Sn", "space_group": "Fm-3m", "property": "phonon spectrum", "method": {"name": "harmonic phonons by finite displacements in r²SCAN", "program": "Our DFT code for the forces and phonopy 4.13 for the interpolation, with our own scripts for the force constants and sums", "known_error": "In our tests of r²SCAN, 11 of 136 crystals with a measured structure had an imaginary mode, and in 7 crystals whose lowest mode was at 20i to 73i cm⁻¹, VASP's lay within 9 cm⁻¹ of it."}, "notes": ["The force constants are from frozen waves at 6 distinct wavevectors, on a superlattice that is at least 12 Å across.", "The electrons are smeared by 0.15 eV, which weakens any anomaly that comes from the Fermi surface.", "The zone's boundary is listed only where a wave doubles the cell.", "In a metal an imaginary mode can depend on the functional: in our test on a compound without moments, one of about 70i cm⁻¹ in r²SCAN was a real 75 in PBEsol.", "The k-points can move a metal's low modes far: in our tests a denser mesh raised one by half in one metal, and made a large imaginary one real in another.", "The dispersion's lines are in the reciprocal axes of the conventional cell, and run from Γ up to the wave that doubles the primitive cell. A point with * is interpolated, which is least sure for the lowest branches, and can make a real mode imaginary.", "A negative frequency is an imaginary one.", "The values leave out spin–orbit coupling.", "The remaining notes are on the crystal's structure and ground state.", "r²SCAN puts grey tin, the reference for Sn, about 0.1 eV per atom too far below white tin, the metal (against the real difference in Mehl et al., arXiv:2010.07168). So a metal's formation energy can be about 0.1 eV too high for each Sn atom, as our fit to measured intermetallics also finds, with a wide scatter. That changes its energy above the hull only where elemental Sn is a competing phase."], "caution": "Some of these results are doubtful; see the notes after them.", "structure": {"cell": {"a": 6.082}, "sites": [["Cu", "4a", 0, 0, 0], ["Cu", "8c", 0.25, 0.25, 0.25], ["Sn", "4b", 0.5, 0.5, 0.5]], "relaxed_in": "r²SCAN", "starting_structure": "a calculated one from the Materials Project"}, "values": {"has_imaginary_modes": true, "most_imaginary_frequency_cm-1": -56, "most_imaginary_at": "X", "highest_frequency_cm-1": 207, "optical_frequencies_at_gamma_cm-1": [121, 121, 121, 130, 130, 130, 186, 186, 186], "frequencies_at_zone_boundary_cm-1": {"X": [-56, -56, 107, 107, 115, 134, 134, 143, 147, 162, 207, 207], "L": [31, 31, 71, 71, 101, 110, 161, 161, 163, 192, 194, 194]}, "dispersion_cm-1": {"(ζ, 0, 0)": {"ζ = 0": [0, 0, 0, 121, 121, 121, 130, 130, 130, 186, 186, 186], "ζ = 1/4*": [32, 32, 50, 92, 92, 123, 132, 149, 149, 185, 187, 187], "ζ = 1/2": [29, 29, 75, 75, 92, 125, 137, 153, 153, 180, 194, 194], "ζ = 3/4*": [-46, -46, 95, 95, 113, 132, 143, 143, 144, 170, 203, 203], "ζ = 1": [-56, -56, 107, 107, 115, 134, 134, 143, 147, 162, 207, 207]}, "(ζ, ζ, 0)": {"ζ = 0": [0, 0, 0, 121, 121, 121, 130, 130, 130, 186, 186, 186], "ζ = 1/4*": [-13, 45, 73, 83, 90, 120, 129, 152, 154, 184, 188, 190], "ζ = 1/2": [-33, 56, 64, 95, 118, 122, 131, 146, 148, 191, 193, 199], "ζ = 3/4*": [-49, 48, 86, 99, 112, 118, 135, 145, 160, 182, 198, 205], "ζ = 1": [-56, -56, 107, 107, 115, 134, 134, 143, 147, 162, 207, 207]}, "(ζ, ζ, ζ)": {"ζ = 0": [0, 0, 0, 121, 121, 121, 130, 130, 130, 186, 186, 186], "ζ = 1/8*": [15, 15, 55, 96, 108, 108, 140, 140, 149, 185, 187, 187], "ζ = 1/4*": [26, 26, 77, 89, 89, 107, 148, 150, 150, 188, 189, 189], "ζ = 3/8*": [30, 30, 75, 75, 87, 124, 149, 158, 158, 192, 192, 192], "ζ = 1/2": [31, 31, 71, 71, 101, 110, 161, 161, 163, 192, 194, 194]}}, "density_of_states": {"bin_width_cm-1": 20, "percent_of_modes": [1, 4, 4, 7, 9, 13, 8, 19, 3, 19, 5], "percent_imaginary": 7.2}, "mean_frequency_cm-1": null, "zero_point_energy_meV_per_atom": null, "vibrational_entropy_J_per_K_mol_atoms": null, "isochoric_heat_capacity_J_per_K_mol_atoms": null}, "ground_state": {"method": "r²SCAN", "program": "our DFT code", "energy_above_hull_meV_per_atom": 89, "magnetic_order": "none"}, "notes_on_the_results": {"notes": ["The imaginary modes weren't calculated again with more k-points, although too few can make one where the bands are steep.", "There are imaginary modes at 3 of the 6 wavevectors that were calculated. The lowest calculated mode is 56i cm⁻¹ at X. It has 67% of its kinetic energy on Cu and 33% on Sn, and moves the atoms mostly across the wavevector. Cu moves furthest. So the crystal, as calculated, would distort at 0 K, unless zero-point motion prevents it. Heat can make such a structure stable, which harmonic phonons can't show.", "The sums over the modes don't count as values, since they need every mode to be real. With every imaginary mode, which is 7.2% of all, taken as a real one of the same size, the sums over the zone give a mean frequency of 123 cm⁻¹, a zero-point energy of 23.0 meV per atom, and at 298 K an entropy of 42.3 and a heat capacity of 24.1 J/(K·mol of atoms).", "The remaining notes are on the crystal's structure and ground state.", "Another structure of this formula, one from the Materials Project in space group P6_3/mmc, lies 62 meV per atom below the crystal."]}, "run_times": {"this_property": ["Our DFT code, r²SCAN single point (4 atoms, 3,456 k-points): 8 s on 4 vCPUs (AMD EPYC).", "Our DFT code, r²SCAN single point, 11 runs: from 20 s (4 atoms, 3,456 k-points) to 1.8 min (16 atoms, 864 k-points) on 16 vCPUs (AMD EPYC), summing to 11 min.", "phonopy, phonon spectrum and thermal properties from given force constants (4 atoms): 2 s on 4 vCPUs (AMD EPYC).", "phonopy, phonon density of states from given force constants (4 atoms): 1 s on 4 vCPUs (Intel Xeon).", "phonopy, phonon dispersion from given force constants (4 atoms): 1 s on 4 vCPUs (Intel Xeon).", "Together these used 3.0 vCPU-hours."]}}